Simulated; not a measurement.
{"material": "amorphous Sb₁₈Se₅₁Te₃₁", "family": "infrared chalcogenide glasses", "design": {"base": "Se", "second": "Te", "second_percent": 31, "third": "Sb", "third_percent": 18, "fourth": null, "fourth_percent": 0}, "nominal_atomic_percent": {"Sb": 18.0, "Se": 51.0, "Te": 31.0}, "method": "A learned potential (a NEP) made 4 melts of about 100 atoms at 1400 K. The DFT code then cooled them on r²SCAN+rVV10's own forces, from 1200 to 300 K at 14 K/ps under 0.3 GPa, at Γ, with large-core PAW datasets, a cutoff of 300 eV, a smearing of 0.15 eV, steps of 10 fs and a loose convergence of the electrons. It then relaxed the atoms and the volume at 0 K, with its usual datasets. The load was chosen to bring six trial glasses near their measured densities when a learned potential cooled them. So fast a quench leaves more disorder than a real glass has, and the composition may really crystallise or unmix. The DFT code calculated the cells in r²SCAN+rVV10 at Γ, without spin. A cell counts as relaxed if no force is over 0.15 eV/Å. A learned potential proposes how the ions follow a strain or a field, and directions in which it slides are pinned. That can leave one cell's modulus a fifth too high. The moduli are Voigt's averages, an upper bound. Neighbours are counted within 0.4 Å of the sum of their covalent radii but not across four-membered rings, and their means are over the atoms. The mean bond length averages each kind of bond's median. The formation energy is from the elements' crystals, in the same build and at the same cutoff but on their own k-meshes, with no correction. The electrons' responses are plain r²SCAN's. ε∞ and the Born charges are by perturbation theory, on a shifted 2×2×2 mesh. The spectrum is the DFT code's, of independent electrons on a 2×2×2 mesh, with the empty bands raised by HSE06's shift. Tauc's line is fitted where α is 100,000 to 400,000 per cm. The index is at 1550 nm, from that spectrum alone. The index leaves out the defects' absorption, below the Tauc gap or under 0.25 eV in r²SCAN. From that cut up to the foot of the range of Tauc's fit, or to 0.2 eV above the cut if that is higher, ε₂ is capped by a curve of Tauc's form, (1 − cut/E)², which is scaled to meet the spectrum there, so that ε₂ falls to zero with no step. That shape is a choice. The index's standard error holds the cut and the cap still. A nearly gapless cell's index can be a fifth from the others'. In plain r²SCAN the mean gap of the cells is 0.90 eV at Γ, but 0.77 eV on the spectrum's mesh, so a gap at Γ can overstate a cell's band gap.", "check_against_measurements": "None of these values has been checked against measurements.", "density_g_per_cm3": {"mean": 5.149, "standard_error": 0.028, "cells": 4}, "youngs_modulus_gpa": null, "refractive_index": {"mean": 3.417, "standard_error": 0.022, "cells": 4}, "static_dielectric_constant": {"mean": 21.51, "standard_error": 1.205, "cells": 4}, "tauc_gap_ev": {"mean": 1.077, "standard_error": 0.011, "cells": 4}, "mean_coordination": {"mean": 2.305, "standard_error": 0.025, "cells": 4}, "mean_bond_length_angstrom": {"mean": 2.626, "standard_error": 0.007, "cells": 4}, "formation_energy_ev_per_atom": {"mean": -0.02, "standard_error": 0.007, "cells": 4}, "reuss_lower_bound_on_youngs_modulus_gpa": null, "neighbours": {"Sb": {"Se": {"number": 2.792, "median_distance_angstrom": 2.631}, "Te": {"number": 0.333, "median_distance_angstrom": 2.858}}, "Se": {"Sb": {"number": 0.985, "median_distance_angstrom": 2.631}, "Se": {"number": 0.333, "median_distance_angstrom": 2.366}, "Te": {"number": 0.725, "median_distance_angstrom": 2.58}}, "Te": {"Sb": {"number": 0.194, "median_distance_angstrom": 2.858}, "Se": {"number": 1.194, "median_distance_angstrom": 2.58}, "Te": {"number": 0.871, "median_distance_angstrom": 2.793}}}, "spectrum": {"note": "Near and below the gap it includes the defect states that so fast a quench leaves. There one cell's transition can dominate, and so coarse a mesh can exaggerate it.", "photon_energy_ev": [0.1, 0.6, 1.1, 1.6, 2.1, 2.6, 3.1, 3.6, 4.1], "epsilon_2": [0.0, 0.0, 0.169, 3.958, 8.729, 12.578, 13.721, 13.184, 11.323]}, "each_cells_hse06_gap_between_levels_at_gamma_ev": [1.332, 1.325, 1.18, 1.194], "hse06_shift_of_the_spectrum_ev": 0.404, "each_cells_refractive_index": [3.481, 3.4, 3.395, 3.39], "notes_on_the_results": {"why_null": "Values of youngs_modulus_gpa and reuss_lower_bound_on_youngs_modulus_gpa that aren't known to be sound are left out.", "remarks": ["HSE06's highest filled and lowest empty levels at Γ may be a defect's.", "HSE06's shift is how much further apart it puts the six levels on each side of the gap, on average, than r²SCAN does.", "Tauc's line is fitted to the cells' mean r²SCAN spectrum of independent electrons, raised by HSE06's shift, where α is 100,000 to 400,000 cm⁻¹.", "The cells that have a spectrum have a mean density of 5.149 g/cm³.", "The index depends on the place and the shape of its cut. With a linear ramp from 0.2 eV below the cut to 0.2 eV above it, in place of the cap, it would be 3.419."]}, "run_times": ["melt and quench on a learned NEP in LAMMPS, and an anneal on PET-MAD-S 1.6, of which only 4 hot melts are used here, 6 runs (100 atoms): 920 to 1,079 s each on 4 vCPUs (AMD EPYC).", "r²SCAN+rVV10 dynamics in the DFT code, for one of a quench's four stages, 16 runs (100 atoms): 186 to 464 s each on one H100.", "r²SCAN+rVV10 relaxation, 4 runs (100 atoms): 153 to 669 s each on 8 vCPUs (Intel Xeon).", "r²SCAN optical spectrum and HSE06 levels in the DFT code, 4 runs (100 atoms): 168 to 188 s each on 16 vCPUs (AMD EPYC).", "r²SCAN+rVV10 elastic constants in the DFT code, with the ions' moves proposed by the learned potential PET-MAD-S 1.6, 4 runs (100 atoms): 190 to 328 s each on 16 vCPUs (AMD EPYC, Intel Xeon).", "r²SCAN response to a field in the DFT code, 4 runs (100 atoms): 23 to 26 s each on one H100.", "r²SCAN+rVV10 force constants in the DFT code, along moves proposed by the learned potential PET-MAD-S 1.6, 4 runs (100 atoms): 141 to 552 s each on 16 vCPUs (AMD EPYC, Intel Xeon)."]}